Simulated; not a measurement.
{"formula": "SnNb2Te4", "space_group": "P2_1/c", "property": "electric field gradients and quadrupole couplings", "method": {"name": "r²SCAN+rVV10", "program": "dft", "known_error": "In our tests on 74 crystals, 83 quadrupole couplings of various elements lay typically 10% from the measured ones, and within 25% four times in five, though small ones can be far off."}, "notes": ["The gradients are for atoms at rest. Vzz is the tensor's principal value of largest size. A coupling is the size of eQVzz/h, for the isotope's tabulated quadrupole moment Q (Stone, IAEA, INDC(NDS)-0833, 2021). A site's number counts its element's sites in the structure's order.", "Spin–orbit coupling is left out, which can move the gradients at and beside Sn and Te. In our tests it moved some heavy elements' by next to nothing, and Bi's in Bi₂Se₃ by over half.", "At Sn, Te1, Te2, Te3 and Te4, a coarser mesh of k-points may change the gradient by up to a quarter, or by 0.04 × 10²¹ V/m² where it is small."], "caution": "The crystal's structure or ground state is in some doubt; see the notes after the results.", "values": {"sites": {"Sn": {"Vzz_1e21_V_per_m2": -33.7, "asymmetry": 0.72}, "Nb1": {"Vzz_1e21_V_per_m2": -8.53, "asymmetry": 0.4, "Vzz_axis": "towards a neighbouring Nb", "isotope": "93Nb", "quadrupole_coupling_size_MHz": 66.0, "highest_NQR_line_MHz": 10.8}, "Nb2": {"Vzz_1e21_V_per_m2": -8.65, "asymmetry": 0.42, "Vzz_axis": "towards a neighbouring Nb", "isotope": "93Nb", "quadrupole_coupling_size_MHz": 66.9, "highest_NQR_line_MHz": 11.0}, "Te1": {"Vzz_1e21_V_per_m2": -18.7, "asymmetry": 0.46}, "Te2": {"Vzz_1e21_V_per_m2": -18.6, "asymmetry": 0.43}, "Te3": {"Vzz_1e21_V_per_m2": -18.7, "asymmetry": 0.47}, "Te4": {"Vzz_1e21_V_per_m2": -18.7, "asymmetry": 0.48}}}, "structure": {"cell": {"a": 6.737, "b": 8.142, "c": 15.115, "beta": 108.74}, "sites": [["Sn", "4e", 0.2503, 0.1257, 0.2511], ["Nb", "4e", 0.1421, 0.0289, 0.7496], ["Nb", "4e", 0.3581, 0.7198, 0.7501], ["Te", "4e", 0.0456, 0.2495, 0.3825], ["Te", "4e", 0.1434, 0.7459, 0.3818], ["Te", "4e", 0.356, 0.5036, 0.1175], ["Te", "4e", 0.4528, 0.0041, 0.1186]], "relaxed_in": "r²SCAN+rVV10", "starting_structure": "a guess, made by putting other elements into another crystal's structure, and relaxing or resizing it with learned potentials"}, "ground_state": {"method": "r²SCAN+rVV10", "program": "dft", "energy_above_hull_meV_per_atom": 0, "magnetic_order": "none"}, "notes_on_the_results": {"notes": ["By Löwdin's projections, Nb1's d orbitals hold 4.40 electrons, and dxy + dx²−y² − (dxz + dyz)/2 − dz² is −0.23, with z along the axis of Vzz; Nb2's d orbitals hold 4.40 electrons, and dxy + dx²−y² − (dxz + dyz)/2 − dz² is −0.23, with z along the axis of Vzz. These counts move charge from anions to cations, so they compare only between sites with like neighbours, and to about 0.03 electron. A positive imbalance makes Vzz more positive, but uneven p orbitals, which aren't counted, often outweigh it.", "The remaining notes are on the crystal's structure and ground state.", "The ground state's bands, in r²SCAN+rVV10, touch or overlap only slightly, and that functional can close a real gap."]}, "run_times": {"this_property": ["r²SCAN+rVV10 single point with electric field gradients, 2 runs (28 atoms): 41 s (72 k-points) and 66 s (140 k-points) on 16 vCPUs (AMD EPYC).", "r²SCAN+rVV10 single point (28 atoms, 120 k-points): 99 s on 16 vCPUs (AMD EPYC).", "Together these used 55 vCPU-minutes."]}}